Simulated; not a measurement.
{"formula": "LiY(CN2)2", "space_group": "Pbcn", "property": "lattice thermal conductivity", "of": {"temperature_K": 600}, "method": {"name": "the phonons' Boltzmann equation by relaxation times, with three-phonon and isotope scattering, and wave-like tunnelling between branches, on forces from r²SCAN", "program": "The DFT code and phono3py 4.13, with our own scripts for the force constants", "known_error": "In our tests near 300 K, some in PBEsol, crystals that were too anharmonic for this method or had imaginary modes came out at 0.3 to 4 times the measured value."}, "notes": ["The crystal is taken as perfectly ordered, and any mixing of its elements on one kind of site, as in a solid solution, would usually lower the conductivity, and greatly if their masses differ widely.", "An element's sites are numbered in the order in which the structure lists them.", "The remaining notes are on the crystal's structure and ground state.", "The gap in r²SCAN is typically 20 to 30% too narrow, by our tests."], "caution": "Some of these results are doubtful; see the notes after them.", "structure": {"cell": {"a": 9.826, "b": 7.037, "c": 6.069}, "sites": [["Li", "4c", 0, 0.0999, 0.25], ["Y", "4c", 0, 0.6398, 0.25], ["C", "8d", 0.2465, 0.1105, 0.5788], ["N", "8d", 0.1281, 0.3967, 0.0726], ["N", "8d", 0.1229, 0.1169, 0.5846]], "relaxed_in": "r²SCAN", "starting_structure": "a calculated one from the Materials Project"}, "values": {"conductivity_W_per_m_K": null}, "ground_state": {"method": "r²SCAN", "program": "dft", "energy_above_hull_meV_per_atom": 15, "magnetic_order": "none"}, "notes_on_the_results": {"notes": ["The conductivity isn't settled, since the fitted force constants give imaginary phonons, among them one of 25i cm⁻¹ at Γ, with 55% of its kinetic energy on N (32% on N1 and 23% on N2), 22% on C and 15% on Li, so the crystal may be unstable at 0 K in this method, though the error from the fit or the k-points can be as large in a soft mode.", "With the imaginary modes simply left out, phono3py gives 1.6 W/(m K) at 600 K, as a mean over directions, with principal values from 0.74 to 3.4. That is by relaxation times and tunnelling, and without four-phonon scattering. It may be far off, and counts as no value. In our test in DFT, five real crystals with modes of up to 110i cm⁻¹ came out at 0.3 to 1.9 times their measured conductivities.", "Its harmonic spectrum, by frozen waves, leaves it unsettled whether any mode is imaginary. The lowest came out at 25i cm⁻¹ at Γ.", "The remaining notes are on the crystal's structure and ground state.", "An estimate puts this formula's other structure higher. It rests on a stored DFT result in the DFT code's r²SCAN+rVV10, shifted by a fit to the scale of the DFT code's r²SCAN. Only the shift depends on a structure that a learned potential relaxed."]}, "run_times": {"this_property": ["Drawing of randomly displaced supercells: 3 s on 4 vCPUs (AMD EPYC).", "r²SCAN single point, 50 runs: from 6 s (96 atoms, 2 k-points) to 29 s (160 atoms, 4 k-points) on 16 vCPUs, summing to 12 min.", "r²SCAN DFPT permittivity and Born charges with their ground state (32 atoms, 24 k-points, further k-points of its own for the field's response): 15 s on 16 vCPUs (AMD EPYC).", "phono3py, harmonic phonons, after a fit of force constants to given forces (32 atoms, 175 q-points): 1.9 min on 16 vCPUs (AMD EPYC).", "phono3py, phonon Boltzmann transport by relaxation times with three-phonon scattering, after a fit of force constants to given forces (32 atoms, 175 q-points): 3.3 min on 16 vCPUs (Intel Xeon).", "Together these used 4.7 vCPU-hours."]}}